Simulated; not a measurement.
{"formula": "Cd0.371Zn0.629Te", "space_group": "F-43m", "property": "random alloy", "of": {"alloy": "Cd1-xZnxTe", "x": 0.629}, "method": {"name": "r²SCAN+rVV10 on a special quasirandom cell of 70 atoms, at 0 K and without the entropy of mixing; the gap is HSE06's without spin–orbit coupling, self-consistent on one k-point, plus what a dense mesh adds in the end members, and with degenerate band edges averaged", "program": "The DFT code, and icet 4.0 for the arrangement", "known_error": "In our tests on 14 alloys of tetrahedral semiconductors, the gap (with spin–orbit coupling, where that was calculated) was on average 0.2 eV narrower than the measured one (mostly at low temperature); outside the nitrides the bowing was on average 0.1 eV off, and usually too small; and six alloys' interaction parameters lay on average 0.03 eV from those fitted to phase diagrams, usually above."}, "notes": ["The gap with spin–orbit coupling is HSE06's, less the 0.27 eV that the coupling takes from the end members' gaps in r²SCAN+rVV10, in proportion.", "The distances are means over each shared site's 4 nearest atoms.", "The formation energy is relative to hcp Zn, hcp Cd and trigonal Te.", "Our list of phases has no other structure of this formula, so none was compared."], "structure": {"cell": {"a": 6.24}, "sites": [[{"Cd": 0.371, "Zn": 0.629}, "4a", 0, 0, 0], ["Te", "4c", 0.25, 0.25, 0.25]], "relaxed_in": "r²SCAN+rVV10", "starting_structure": "one between the relaxed CdTe and ZnTe, both begun in the structure of CdTe, which is a measured one from the Crystallography Open Database"}, "values": {"band_gap_eV": 1.97, "band_gap_with_spin_orbit_eV": 1.7, "gap_type": "direct", "valence_top_at": "Γ", "conduction_bottom_at": "Γ", "bowing_at_this_x_eV": 0.3, "end_members_gaps_in_this_structure_eV": {"CdTe": 1.57, "ZnTe": 2.32}, "mixing_energy_meV_per_atom": 9.1, "interaction_parameter_eV_per_shared_site": 0.078, "formation_energy_eV_per_atom": -0.518, "density_g_per_cm3": 5.75, "volume_Å3_per_atom": 30.37, "volume_above_vegards_law_percent": -0.3, "mean_nearest_neighbour_distances_Å": {"Cd–Te": 2.8, "Zn–Te": 2.65}}, "ground_state": {"method": "r²SCAN+rVV10", "program": "dft", "energy_above_hull_meV_per_atom": 9}, "notes_on_the_results": {"notes": ["The structure is the supercell's average, in CdTe's symmetry, and the atoms lie up to 0.24 Å from its sites. A learned potential took the relaxation's first steps, and DFT finished it."]}, "run_times": {"this_property": ["r²SCAN+rVV10 single point, 7 runs (2 atoms): from 3 s (8×8×8 k-mesh) to 13 s (5×5×5 k-mesh) on 4 vCPUs, summing to 52 s.", "r²SCAN+rVV10 relaxation, 2 runs (2 atoms): 12 s (5×5×5 k-mesh, 5 steps) and 14 s (6×6×6 k-mesh, 4 steps) on 4 vCPUs (Intel Xeon).", "r²SCAN+rVV10 relaxation (70 atoms, 2×2×2 k-mesh, 4 steps): 8.5 min on 16 vCPUs (AMD EPYC).", "r²SCAN+rVV10 single point with band energies, 6 runs (2 atoms): from 2 s (5×5×5 k-mesh, bands at 2 k-points) to 11 s (35 k-points, bands at 5 k-points) on 4 vCPUs, summing to 34 s.", "r²SCAN+rVV10 single point with band energies (70 atoms, 1 k-point, bands at 5 k-points): 2.9 min on 16 vCPUs (AMD EPYC).", "r²SCAN+rVV10+SOC single point with band energies, 4 runs (2 atoms): from 8 s (35 k-points, bands at 5 k-points) to 15 s (5×5×5 k-mesh, bands at 6 k-points) on 4 vCPUs, summing to 49 s.", "The learned potential PET-MAD, first guess at the structure, which DFT may not use (2 atoms): 9 s on 4 vCPUs (Intel Xeon).", "The learned potential PET-MAD, relaxations of the shaken end members, with the choice of their supercell (70 atoms): 24 s on 4 vCPUs (Intel Xeon).", "HSE06 single point with band energies, 4 runs (2 atoms, bands at 5 k-points): from 10 s (6×6×6 k-mesh) to 15 s (35 k-points) on 16 vCPUs, summing to 48 s.", "icet and the learned potential PET-MAD, search for a special quasirandom structure, and its relaxation to start DFT from (70 atoms): 18 s on 4 vCPUs (AMD EPYC).", "HSE06 single point with unfolded bands (70 atoms, 1 k-point, bands at 2 k-points): 9.1 min on 32 vCPUs (AMD EPYC).", "Together these used 8.3 vCPU-hours.", "Of these, the runs added for a random alloy's supercell used 8.3 vCPU-hours.", "Its runs, timed or not, include those on its pure end members."]}}